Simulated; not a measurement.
{"formula": "MgFe2O4", "space_group": "Fd-3m", "property": "orbital make-up of the electronic states", "method": {"name": "r²SCAN+U (U = 2.5 eV on Fe), with Löwdin's projections of the states", "program": "our DFT code", "known_error": "In our tests on eleven compounds of Cr to Ni, VASP's U, which acts on other orbitals than our DFT code's, gave the d states 1 to 9 points more of the valence edge, in one made the lowest empty state another band's, and moved the d states' centre up by up to 0.4 eV and the anion's p down by up to 0.6 in the five where those were compared, while another choice of orbitals often changes a share by 10 to 60% of itself."}, "notes": ["Our DFT code projects the states on free atoms' orbitals, made orthogonal by Löwdin's method, and our own script averages over energy, so counts and shares are approximate.", "A shell's centre is the mean energy of the middle 80% of its filled states, over all its element's atoms, and its marks are the means around their 10% and 90% points. Its count includes its share of the bonds, so a formally empty shell has one too.", "What a shell has below the lowest energy that is counted, as in the 2s bands of N, O and F, is left out, so its count can be short.", "Energies are from the valence-band top, and states are counted down to −12 eV. A shell may have gaps between its marks, so its centre is a mean and needn't be a level. Weight in a distant band can pull a mark far out, and the centre too.", "The U lowers the filled states of the shell that it acts on and raises the empty ones, so these figures depend on its size.", "The shares of the highest filled and the lowest empty state are means over any states that are degenerate with them. Those within 0.3 eV can differ, since a flatter band nearby can outweigh that state.", "The rest of the states lies in shells that aren't named, such as most elements' outer s, or in no orbital, as between the atoms. Most metals' empty p shells aren't projected on, so their neighbours' counts and shares take in part of that weight.", "The remaining notes are on the crystal's structure and ground state.", "A real form can lie above another if it is made at high pressure or temperature. DFT can also misrank two forms, as r²SCAN puts rutile above anatase, and hcp Co above bcc.", "In our tests on oxides, the gap in r²SCAN with a U missed measured ones by 0.5 eV on average, and was about as often too wide as too narrow.", "r²SCAN+U can choose the wrong magnetic order, or give one to a crystal that really has none."], "structure": {"origin_choice": 2, "cell": {"a": 8.468}, "sites": [["Mg", "8a", 0.125, 0.125, 0.125], ["Fe", "16d", 0.5, 0.5, 0.5], ["O", "32e", 0.26, 0.26, 0.26]], "relaxed_in": "r²SCAN+U (U = 2.5 eV on Fe)", "starting_structure": "a calculated one from the Materials Project"}, "values": {"filled_shells": {"Fe 3d": {"electrons_per_atom": 5.6, "centre_eV": -5.83, "lower_mark_eV": -7.1, "upper_mark_eV": -2.1}, "O 2p": {"electrons_per_atom": 5.3, "centre_eV": -2.85, "lower_mark_eV": -5.4, "upper_mark_eV": -0.7}}, "shares_within_0.3_eV_of_the_valence_band_top_percent": {"O 2p": 79, "Fe 3d": 19, "the rest": 2}, "shares_within_0.3_eV_of_the_conduction_band_bottom_percent": {"Fe 3d": 93, "O 2p": 6, "the rest": 1}, "shares_of_the_highest_filled_state_percent": {"O 2p": 80, "Fe 3d": 19, "the rest": 1}, "shares_of_the_lowest_empty_state_percent": {"Fe 3d": 95, "O 2p": 3, "the rest": 2}}, "ground_state": {"method": "r²SCAN+U", "program": "our DFT code", "energy_above_hull_meV_per_atom": 44, "magnetic_order": "antiferromagnetic"}, "notes_on_the_results": {"notes": ["The remaining notes are on the crystal's structure and ground state.", "The crystal lies 44 meV per atom above another structure of this formula, one from the Materials Project in space group P4_122."]}, "run_times": {"this_property": ["Our DFT code, r²SCAN+U single point with density of states (28 atoms, 75 k-points, 700-point k-mesh for the density of states, spin-polarised): 78 s on 16 vCPUs (AMD EPYC)."]}}